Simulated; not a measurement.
{"formula": "Mn4Si7", "space_group": "P-4c2", "property": "core-level shift in X-ray photoemission", "of": {"line": "Mn 2p", "reference": "ferromagnetic MnP, in space group 62"}, "method": {"name": "r²SCAN without spin–orbit coupling, with a core electron taken out of one atom in a supercell of 176 atoms, and the valence electrons relaxed (ΔSCF). Our own script subtracts the reference crystal's result", "program": "VASP 6.6.1, with our DFT code and pydefect 0.10.1 for a charged supercell's images", "known_error": "Our only tests on magnets were ten lines of Fe, Co, Ni, NiO, Co₃Sn₂S₂, CuBi₂O₄ and VN (to which r²SCAN gives moments), of which divalent Cu's lay 1.5 eV below the measured one, and the others from 0.7 below to 0.4 above, while in ionic oxides without moments most lines were about 1 eV too high."}, "notes": ["The hole leaves the supercell charged. The screening part includes a correction of +0.04 eV for its periodic images, with the electrons' permittivity of 34.6 to 37.3 that our DFT code gives in PBEsol+U.", "Counted from the valence band's top, as the known error's measurements of such crystals are too, a shift tells as much of that top as of the atom's charge. Counted from the Fermi level, as most spectra are, the line would lie higher by up to that top's real distance from the conduction band. The top is r²SCAN's, whose error differs between kinds of state, so a small shift between two crystals with unlike tops may be the functional's.", "The sites of Mn are numbered as the structure lists them, and a value without a site is the mean over its atoms.", "A positive shift is a higher binding energy than the reference's. The initial-state part is from the level's depth in the ground state, and the screening part is positive where the hole is screened less well than in the reference. Satellites, vibrations and surfaces are left out.", "The level's depth is from the crystal's own cell, and the screening part from two runs of the supercell with the same settings, with the hole and without. There the hole's atom is a species of its own, and the others may have softer PAW files.", "The reference was calculated at its measured structure.", "The remaining notes are on the crystal's structure and ground state.", "A real form can lie above another if it is made at high pressure or temperature. DFT can also misrank two forms, as r²SCAN puts rutile above anatase, and hcp Co above bcc.", "In an intermetallic compound, boride, carbide or silicide of a transition metal, the gap in r²SCAN can be too wide as well as too narrow.", "r²SCAN can choose the wrong magnetic order, or give one to a crystal that really has none."], "values": {"binding_energy_from_the_valence_band_top_eV": 638.27, "binding_energy_shift_eV": -0.43, "initial_state_part_eV": -0.66, "screening_part_eV": 0.23, "binding_energy_from_the_valence_band_top_by_site_eV": {"Mn1": 638.28, "Mn2": 638.36, "Mn3": 638.21, "Mn4": 638.31, "Mn5": 638.23}, "binding_energy_shift_by_site_eV": {"Mn1": -0.42, "Mn2": -0.34, "Mn3": -0.49, "Mn4": -0.39, "Mn5": -0.47}, "initial_state_part_by_site_eV": {"Mn1": -0.63, "Mn2": -0.58, "Mn3": -0.71, "Mn4": -0.63, "Mn5": -0.68}, "screening_part_by_site_eV": {"Mn1": 0.21, "Mn2": 0.24, "Mn3": 0.23, "Mn4": 0.24, "Mn5": 0.21}, "counted_from": "the valence band's top", "reference_counted_from": "the Fermi level"}, "structure": {"cell": {"a": 5.463, "c": 17.193}, "sites": [["Mn", "2a", 0, 0, 0.25], ["Mn", "2c", 0, 0, 0], ["Mn", "4h", 0.5, 0.5, 0.1303], ["Mn", "4i", 0, 0.5, 0.0651], ["Mn", "4i", 0, 0.5, 0.3086], ["Si", "4e", 0.3339, 0.3339, 0.25], ["Si", "8j", 0.1593, 0.3219, 0.6827], ["Si", "8j", 0.1561, 0.1977, 0.3868], ["Si", "8j", 0.2282, 0.3462, 0.9604]], "relaxed_in": "r²SCAN", "starting_structure": "a measured one from the Crystallography Open Database"}, "ground_state": {"method": "r²SCAN", "program": "our DFT code", "energy_above_hull_meV_per_atom": 18, "magnetic_order": "ferrimagnetic"}, "notes_on_the_results": {"notes": ["The spins were started in the crystal's ferrimagnetic order. The calculated moment on Mn, if it is real, would split the line into a multiplet. That is left out, since the level is averaged over both spins, so a spectrum's tallest peak may lie elsewhere.", "In the reference, the hole changes its atom's moment from 1.9 to 0.3 μB, which is part of the screening there.", "The remaining notes are on the crystal's structure and ground state.", "The crystal lies 18 meV per atom above another structure of this formula, one from our own calculations in space group C2/m."]}, "run_times": {"this_property": ["Our DFT code, PBEsol+U DFPT permittivity and Born charges with their ground state (44 atoms, 64 k-points, further k-points of its own for the field's response, spin-polarised): 4.4 min on 16 vCPUs (AMD EPYC).", "pydefect, image-charge correction: 1 s on 4 vCPUs (AMD EPYC).", "Its runs, timed or not, include those on its reference."]}}